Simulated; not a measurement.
{"reaction": "Ca(OMe)2 → CaH(OMe) + HCHO", "what": "β-Hydride elimination from OMe in dimethoxocalcium, in the gas", "ligands": {"OMe": "methoxo"}, "about": "Each species is calculated as one uncharged molecule in vacuum, in its lowest form found, whatever its form in a real solid, liquid or vapour. Molecules are chosen to fill series, and some have never been made.", "series": ["β-Hydride elimination from OMe in M(OMe)2, in the gas", "β-Hydride elimination from X in CaX2, in the gas"], "method": {"program": "The DFT code, in Gaussian basis sets, with all electrons and scalar relativity (X2C).", "structures": "Shapes, conformers and spins were searched with the learned potential OrbMol-v2. The lowest few of each spin were then relaxed in PBE0-D3(BJ), which also gave the harmonic vibrations. That used x2c-TZVPPall on C and H, and the energies' basis on other atoms.", "energies": "Single points on those structures, each with a search for lower electronic states, in x2c-TZVPPall (quadruple zeta from K on) with added diffuse functions, and with no counterpoise correction. Open shells are unrestricted, and so is a singlet where that lowers it. Each species has the spin that is lowest in ωB97M-V, which is the main method. ωB97M(2) is a double hybrid.", "CCSD(T)": "On restricted Hartree–Fock orbitals, in x2c-TZVPPall, plus MP2's change on going to x2c-QZVPPall with added diffuse functions. Hf to Hg instead have cc-pwCVTZ-PP and cc-pwCVQZ-PP, with core potentials. The valence is correlated, with any shells just under it, and the rest is frozen. It isn't extrapolated to a complete basis.", "thermal_terms": "An ideal gas at 1 bar, of rigid rotors with PBE0-D3(BJ)'s unscaled harmonic vibrations. The entropy of modes under about 100 cm⁻¹ is damped by Grimme's formula. Only one conformer counts, so entropies and free energies of floppy molecules are rough. All the methods share these terms, and the spin–orbit shift.", "charges_and_bond_orders": "Intrinsic charges and spin populations come from the DFT code's own form of intrinsic atomic orbitals, and bond orders are Wiberg–Mayer indices in similar orbitals.", "spin_orbit_coupling": "Only degenerate radicals' first-order lowering is counted, from their PBE0 orbitals, or for a free atom from the DFT code's built-in PBE atom."}, "check_against_measurements": "This kind of step is unchecked, as the check had no such case. On 16 measured enthalpies of reductive elimination (of H2, CH4, SiH4 or a halogen, mostly from groups 13 and 14), ωB97M-V is off by a mean of 11 kJ/mol (3.7%), and passes the marks that were set beforehand.", "check_of_the_search": "Of 139 random reactions that were searched again, with 2.5 times the effort and other random starts, 0 of 263 species and 2 of 32 saddles came out over 4 kJ/mol lower. The largest fall in a barrier was 41 kJ/mol (13%). The reaction enthalpies moved by a mean of 0.1 kJ/mol (0.04%). That leaves out 1 whose repeat hadn't ended.", "products_less_reactants": {"enthalpy_at_298_K_kJ_per_mol": {"ωB97M-V": 241.4, "PBE0-D3(BJ)": 256.0, "r²SCAN-D4": 258.9, "ωB97M(2)": 244.9, "CCSD(T)": 246.1}, "agreement": "The 5 values agree on its sign. They span 18 kJ/mol, or 7% of ωB97M-V's.", "its_parts_kJ_per_mol": {"ωB97M-V electronic energy": 266.0, "spin–orbit shift": 0.0, "PBE0-D3(BJ) zero-point energy": -27.3, "heating to 298 K": 2.7}, "PBE0-D3(BJ)_entropy_at_298_K_J_per_mol_K": 149, "ωB97M-V_Gibbs_energy_at_1_bar_kJ_per_mol": {"298 K": 197, "500 K": 165, "700 K": 133}, "D3(BJ)_dispersion's_part_of_PBE0's_value_kJ_per_mol": 3.4}, "barrier": {"path": "One step, in the reactant's spin, in which a hydrogen moves from the ligand's β carbon to the centre, through a four-membered ring. No other mechanism was searched, and one may be faster.", "no_result": "The learned potential OrbMol-v2 found a saddle point, but neither PBE0-D3(BJ) nor ωB97M-V gave one from it that joins these reactants and products. That doesn't show that there is none."}, "species": [{"species": "Ca(OMe)2", "name": "dimethoxocalcium", "formula": "C2H6CaO2", "spin": "singlet", "starts_relaxed": {"by the learned potential": 32, "by DFT, until clearly higher": 1}, "in_PBE0-D3(BJ)": {"bonds_to_the_centre": [{"ligand": "OMe", "count": 2, "distances_Å": {"Ca–O": 2.023}, "bond_order": 0.35, "relaxed_force_constant_N_per_m": 236, "ligand's_intrinsic_charge_e": -0.95}], "angles_degrees": {"O–Ca–O": [172]}, "centre's_charge_e": {"intrinsic": 1.91, "Bader": 1.63}, "dipole_moment_D": 0.78, "highest_filled_level_eV": -6.47, "orbital_gap_eV": 5.21, "zero_point_energy_kJ_per_mol": 212.4, "entropy_at_298_K_J_per_mol_K": 381, "strongest_harmonic_infrared_bands_[cm⁻¹,km/mol]": [[181, 188], [521, 288], [1193, 826], [2945, 389], [2988, 339]], "atoms_Å": "Ca 0.000 0.000 0.000; C -2.993 -0.298 1.587; O -1.791 -0.167 0.925; H -3.092 -1.277 2.079; H -3.120 0.464 2.372; H -3.853 -0.198 0.908; C 3.214 0.070 -1.110; O 1.904 0.051 -0.682; H 3.703 1.036 -0.909; H 3.824 -0.702 -0.617; H 3.298 -0.106 -2.194"}}, {"species": "CaH(OMe)", "name": "hydrido(methoxo)calcium", "formula": "CH4CaO", "spin": "singlet", "starts_relaxed": {"by the learned potential": 32, "by DFT, until clearly higher": 3}, "in_PBE0-D3(BJ)": {"bonds_to_the_centre": [{"ligand": "H", "count": 1, "distances_Å": {"Ca–H": 2.055}, "bond_order": 0.55, "relaxed_force_constant_N_per_m": 84, "ligand's_intrinsic_charge_e": -0.71}, {"ligand": "OMe", "count": 1, "distances_Å": {"Ca–O": 1.992}, "bond_order": 0.37, "relaxed_force_constant_N_per_m": 249, "ligand's_intrinsic_charge_e": -0.96}], "angles_degrees": {"H–Ca–O": [153]}, "centre's_charge_e": {"intrinsic": 1.67, "Bader": 1.57}, "dipole_moment_D": 3.18, "highest_filled_level_eV": -5.91, "orbital_gap_eV": 4.51, "zero_point_energy_kJ_per_mol": 115.0, "entropy_at_298_K_J_per_mol_K": 312, "strongest_harmonic_infrared_bands_[cm⁻¹,km/mol]": [[107, 243], [179, 389], [1194, 597], [1258, 234], [2960, 159]], "atoms_Å": "Ca 0.000 0.000 0.000; H 1.083 -1.695 -0.418; C -1.794 1.896 2.133; O -1.069 1.169 1.208; H -2.006 1.311 3.040; H -1.258 2.801 2.453; H -2.763 2.223 1.729"}}, {"species": "HCHO", "name": "formaldehyde", "formula": "CH2O", "smiles": "C=O", "spin": "singlet"}], "run_times": ["search over shapes, conformers and spins, with the learned potential OrbMol-v2, 3 runs (4 to 11 atoms): 12 to 30 s each on 4 vCPUs (AMD EPYC, Intel Xeon).", "PBE0-D3(BJ) relaxations and vibrations, in the DFT code, 3 runs (4 to 11 atoms): 8 to 114 s each on 4 vCPUs (AMD EPYC).", "single points in four functionals, with PBE0's charges and bond orders, in the DFT code, 3 runs (4 to 11 atoms): 11 to 71 s each on 4 vCPUs (AMD EPYC).", "CCSD(T) in a triple-zeta basis, and MP2 in a quadruple-zeta one, in the DFT code (11 atoms): 21 s on 16 vCPUs (AMD EPYC).", "CCSD(T) in a triple-zeta basis, and MP2 in a quadruple-zeta one, in the DFT code (7 atoms): 14 s on 8 vCPUs (AMD EPYC).", "CCSD(T) in a triple-zeta basis, and MP2 in a quadruple-zeta one, in the DFT code (4 atoms): 4 s on 4 vCPUs (AMD EPYC).", "search for the saddle point, with the learned potential OrbMol-v2 (11 atoms): 137 s on 4 vCPUs (AMD EPYC).", "PBE0-D3(BJ) saddle search and vibrations, in the DFT code (11 atoms): 82 s on 4 vCPUs (AMD EPYC).", "ωB97M-V saddle search, relaxations and vibrations, in the DFT code (11 atoms): 171 s on 8 vCPUs (AMD EPYC)."]}